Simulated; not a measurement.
{"formula": "CaGdPd4In2", "space_group": "P-6m2", "property": "Bader charges", "method": {"name": "r²SCAN, with Bader's analysis of the density", "program": "our DFT code", "known_error": "In our tests on over 100 crystals, our DFT code's and VASP's mean charges of an element differed by 0.01 e in the median, and by about 0.3 e at most, in perchlorates, where our DFT code's match a calculation with all the electrons."}, "notes": ["A Bader charge is not an oxidation state: in a salt it's usually smaller, and in an alloy it also counts how the atoms share the space.", "Our own script averages the atoms' charges, and gives any maximum of the density on a bond between two like atoms of a non-metal or metalloid to those atoms.", "Electrons between the atoms, as in an electride, count as an atom's unless the density has a maximum there.", "The remaining notes are on the crystal's structure and ground state.", "r²SCAN can choose the wrong magnetic order in a metal."], "caution": "The crystal's structure or ground state is in some doubt; see the notes after the results.", "structure": {"cell": {"a": 4.595, "c": 9.007}, "sites": [["Ca", "1a", 0, 0, 0], ["Gd", "1d", "1/3", "2/3", 0.5], ["Pd", "2g", 0, 0, 0.3362], ["Pd", "2h", "1/3", "2/3", 0.1734], ["In", "2i", "2/3", "1/3", 0.2485]], "relaxed_in": "r²SCAN", "starting_structure": "a calculated one from the Open Quantum Materials Database"}, "values": {"mean_charges_e": {"Ca": 1.4, "Gd": 1.63, "Pd": -0.91, "In": 0.3}, "mean_basin_volumes_Å3": {"Ca": 13.6, "Gd": 17.6, "Pd": 22.7, "In": 21.4}}, "ground_state": {"method": "r²SCAN", "program": "our DFT code", "energy_above_hull_meV_per_atom": 12, "magnetic_order": "antiferromagnetic", "kind_of_order_is_decided_in_this_method": false}, "notes_on_the_results": {"notes": ["The remaining notes are on the crystal's structure and ground state.", "The magnetic order is undecided, since the lowest states are too close to rank with confidence."]}, "run_times": {"this_property": ["Our DFT code, r²SCAN single point with Bader charges (16 atoms, 432 k-points, spin-polarised): 83 s on 16 vCPUs (AMD EPYC)."]}}